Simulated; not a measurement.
{"formula": "K7O2Br3", "space_group": "I4/mmm", "property": "Bader charges", "method": {"name": "r²SCAN+rVV10, with Bader's analysis of the density", "program": "our DFT code", "known_error": "In our tests on over 100 crystals, our DFT code's and VASP's mean charges of an element differed by 0.01 e in the median, and by about 0.3 e at most, in perchlorates, where our DFT code's match a calculation with all the electrons."}, "notes": ["A Bader charge is not an oxidation state: in a salt it's usually smaller, and in an alloy it also counts how the atoms share the space.", "Our own script averages the atoms' charges, and gives any maximum of the density on a bond between two like atoms of a non-metal or metalloid to those atoms.", "The remaining notes are on the crystal's structure and ground state.", "The gap in r²SCAN+rVV10 is typically 20 to 30% too narrow, by our tests."], "values": {"mean_charges_e": {"K": 0.8, "O": -1.52, "Br": -0.85}, "mean_basin_volumes_Å3": {"K": 22.1, "O": 20.1, "Br": 49.1}}, "structure": {"cell": {"a": 5.123, "c": 26.571}, "sites": [["K", "2a", 0, 0, 0], ["K", "4e", 0, 0, 0.1926], ["K", "8g", 0, 0.5, 0.0956], ["O", "4e", 0, 0, 0.0979], ["Br", "2b", 0, 0, 0.5], ["Br", "4e", 0, 0, 0.3166]], "relaxed_in": "r²SCAN+rVV10", "starting_structure": "a calculated one, made by putting other elements into a structure from the Materials Project or the Crystallography Open Database and relaxing it with the learned potential PET-OMat"}, "ground_state": {"method": "r²SCAN+rVV10", "program": "our DFT code", "energy_above_hull_meV_per_atom": 1, "magnetic_order": "none"}, "run_times": {"this_property": ["Our DFT code, r²SCAN+rVV10 single point with Bader charges (12 atoms, 100 k-points): 11 s on 4 vCPUs (AMD EPYC)."]}}